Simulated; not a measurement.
{"formula": "Rb2Pm2PaSe6", "space_group": "C2/m", "property": "relaxed structure and formation energy", "method": {"name": "r²SCAN+rVV10", "program": "our DFT code", "known_error": "On compounds of Pa to Cm in our tests, with or without rVV10, it missed over 50 measured formation enthalpies by 0.07 to 0.08 eV per atom and 147 volumes by 2.2% on average. Its competing phases and elements may have used any of our builds. Put on one zero, their energies agreed within 0.13 meV per atom in nine of ten, but about one magnetic run in fifty ended in another state."}, "notes": ["A learned potential took the relaxation's first steps, and DFT finished it. No distortion of lower symmetry was looked for, except any that an order of spins or orbitals brings, so the crystal may be unstable against one.", "The values with spin–orbit coupling rest on a further run, with no atom moved and the spins started along c. All the others leave it out. With Pa to Cm we haven't tested the coupling's effect on the formation energy against measurement, and it can differ much between functionals and between programs.", "The hull is built from a list of measured and predicted phases of these elements, in the same method. Most of those were relaxed by a learned potential and then loosely by DFT, which in a few left the potential's cell as it was.", "The density takes Pm's mass number as 145.", "A label such as Se1 counts that element's sites, in the structure's order.", "The formation energy is relative to bcc Rb, double hcp Pm, tetragonal Pa and trigonal Se.", "Our list of phases has no other structure of this formula, so none was compared.", "Few compounds of Pa have been made, so a missing competing phase is likelier than usual.", "Pm is calculated as trivalent, with its 4f electrons held in the core, so their moment and levels are left out. Its PAW file is pslibrary's, regenerated with an added f projector that was set by agreement with VASP.", "Holding 4f in the core leaves false steps in formation energy from one lanthanide to the next. The energy above the hull mostly cancels these steps. A frozen 4f shell overstates the lanthanides' contraction. In our r²SCAN tests against measured cells, insulators' volumes were typically 2% too large with Pr or Nd and 1 to 2% too small with Dy to Tm, against 0.5% too large with Y, La or Lu.", "A partly filled 5f shell has several states in r²SCAN, and a calculation can end in one that is up to 0.1 eV per atom above the lowest, with another gap and another ranking of the magnetic orders.", "The moments on protactinium are the spins alone, without the orbital moment, which opposes the spin and is usually as large or larger. The real moments on protactinium, and their order, may be quite different, or they may vanish.", "In our tests on compounds of Th, Pa and U, spin–orbit coupling's change in the formation energy was up to 0.08 eV per atom more positive in VASP than in our DFT code.", "Its values with spin–orbit coupling are our DFT code's without it, plus the changes that VASP finds in r²SCAN, since our DFT code can't add it with our PAW files that hold 4f electrons in the core.", "r²SCAN+rVV10 can choose the wrong magnetic order, or give one to a crystal that really has none."], "caution": "Some of these results are doubtful; see the notes after them.", "structure": {"cell": {"a": 7.364, "b": 12.717, "c": 8.408, "beta": 107.24}, "sites": [["Rb", "4g", 0, 0.1692, 0], ["Pm", "4h", 0, 0.3337, 0.5], ["Pa", "2c", 0, 0, 0.5], ["Se", "4i", 0.258, 0, 0.3025], ["Se", "8j", 0.2297, 0.163, 0.6978]], "relaxed_in": "r²SCAN+rVV10", "before_relaxation": {"source": "a calculated one from the Alexandria database", "space_group": "C2/m", "cell": {"a": 7.418, "b": 12.785, "c": 8.577, "beta": 107.06}, "sites": [["Rb", "4g", 0, 0.1692, 0], ["Pm", "4h", 0, 0.3336, 0.5], ["Pa", "2c", 0, 0, 0.5], ["Se", "4i", 0.2565, 0, 0.3063], ["Se", "8j", 0.2275, 0.1622, 0.6942]]}}, "values": {"formation_energy_eV_per_atom": -1.914, "energy_above_hull_meV_per_atom": 8, "band_gap_eV": 0.72, "gap_is_direct": false, "least_direct_gap_eV": 0.74, "density_g_per_cm3": 5.15, "volume_Å3_per_atom": 34.18, "magnetic_order_without_4f_moments": "ferromagnetic", "kind_of_order_is_decided_in_this_method": false, "net_moment_without_4f_moments_μB_per_formula_unit": 1.0, "formation_energy_with_spin_orbit_eV_per_atom": -1.902, "band_gap_with_spin_orbit_eV": 0.62, "dimensions_of_bonding": 3, "is_polar": false, "nearest_neighbours_Å": {"Pa–Se": 2.87, "Pm–Se": 2.94, "Rb–Se": 3.44}, "neighbours": {"Rb": "6 Se (2 at 3.44, 2 at 3.45 and 2 at 3.46 Å) [RbSe₆ octahedron, angles 74 to 105°]", "Pm": "6 Se (4 at 2.94 and 2 at 2.95 Å) [PmSe₆ octahedron, angles 85 to 94°]", "Pa": "6 Se at 2.87 Å [PaSe₆ octahedron]", "Se1": "1 Pa at 2.87 Å, 2 Pm at 2.94 Å and 2 Rb at 3.44 Å", "Se2": "1 Pa at 2.87 Å, 2 Pm at 2.94 and 2.95 Å and 2 Rb at 3.45 and 3.46 Å"}, "lowest_mixture_of_other_formulas": [{"formula": "RbPmSe2", "space_group": "R-3m", "share_of_atoms": 0.727, "formation_energy_eV_per_atom": -2.03, "structure_is_by_analogy": true}, {"formula": "PaSe2", "space_group": "Pnma", "share_of_atoms": 0.273, "formation_energy_eV_per_atom": -1.637, "structure_is_by_analogy": true}], "energy_above_that_mixture_meV_per_atom": 8}, "notes_on_the_results": {"notes": ["Through its 6 Se, Pm shares edges with 3 Pm and 3 Pa. Through its 6 Se, Pa shares edges with 6 Pm. That count leaves out Rb.", "Promethium and protactinium have no stable isotopes, so this crystal is radioactive.", "The magnetic order is undecided, since the lowest states are too close to rank with confidence.", "The band gap is indirect, from Γ to the zone-boundary point k = (0, 1, 0). Both edges of the gap belong to the majority spin. The least direct gap within one spin lies at the zone-boundary point k = (0, 1, 0). r²SCAN puts the filled 5f levels of protactinium too high and the empty ones too low, so the real gap may be much wider than r²SCAN's. Here k is in the reciprocal axes of the conventional cell.", "In VASP's r²SCAN, the gap with spin–orbit coupling is 0.71 eV, against 0.81 eV without it."]}, "run_times": {"relaxation_and_ground_state": ["The learned potential PET-OMat, first guess at the structure, which DFT may not use (11 atoms): 9 s on 4 vCPUs (Intel Xeon).", "Our DFT code, r²SCAN+rVV10 single point, 2 runs (11 atoms): 10 s (48 k-points, light settings) and 40 s (24 k-points, spin-polarised) on 4 vCPUs.", "Our DFT code, r²SCAN+rVV10 single point, 11 runs (spin-polarised): from 11 s (11 atoms, 4×4×4 k-mesh, light settings) to 49 s (22 atoms, 50 k-points) on 16 vCPUs (Intel Xeon), summing to 5.0 min.", "Our DFT code, r²SCAN+rVV10 relaxation (11 atoms, 48 k-points, spin-polarised, 5 steps): 24 s on 16 vCPUs (Intel Xeon).", "Our DFT code, r²SCAN+rVV10 single point with band energies, 2 runs (11 atoms, 100 k-points, spin-polarised): 18 s (bands at 10 k-points) and 45 s (bands at 136 k-points) on 16 vCPUs (Intel Xeon)."]}}